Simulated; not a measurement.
{"formula": "RhSbS", "space_group": "Pca2_1", "property": "band gap", "method": {"name": "HSE06, without phonons or spin–orbit coupling, but for the values that name the coupling", "program": "dft", "known_error": "In our tests on 13 compounds of Ru, Rh or Os without moments, to which it gave under 2.3 eV, HSE06's gap was always wider than the measured one, by 0.35 eV on average."}, "notes": ["HSE06's band edges were sought on its k-mesh, at points where the ground state's bands lie at or near their edges, and where its own levels pointed to a narrower gap. So a place that symmetry doesn't fix is usually taken from those bands, and is only rough.", "The change that spin–orbit coupling makes to the gap is from HSE06 made self-consistent with it.", "Coordinates of k are in the reciprocal axes of the conventional cell."], "values": {"band_gap_eV": 1.52, "gap_type": "indirect", "valence_top_at": "near k = (0.36, 0.35, 0)", "conduction_bottom_at": "Γ", "least_direct_gap_eV": 1.82, "least_direct_gap_at": "near k = (0, 0.2, 0)", "band_gap_with_spin_orbit_eV": 1.47, "least_direct_gap_with_spin_orbit_eV": 1.74}, "structure": {"cell": {"a": 6.078, "b": 6.065, "c": 6.073}, "sites": [["Rh", "4a", 0.0073, 0.2353, 0], ["Sb", "4a", 0.1169, 0.6349, 0.1149], ["S", "4a", 0.1198, 0.1276, 0.3791]], "relaxed_in": "r²SCAN", "starting_structure": "a calculated one from the Alexandria database"}, "ground_state": {"method": "r²SCAN", "program": "dft", "energy_above_hull_meV_per_atom": 0, "band_gap_eV": 1.07, "band_gap_with_spin_orbit_eV": 1.04, "magnetic_order": "none"}, "run_times": {"this_property": ["HSE06 single point with band energies, 2 runs (12 atoms): 19 s (3×3×3 k-mesh, bands at 3 k-points) and 64 s (5×5×5 k-mesh, bands at 8 k-points) on 16 vCPUs (AMD EPYC).", "HSE06+SOC single point with band energies (12 atoms, 3×3×3 k-mesh, bands at 3 k-points): 2.8 min on 16 vCPUs (AMD EPYC).", "Together these used 67 vCPU-minutes."]}}